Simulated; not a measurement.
{"formula": "LaPt2Al5", "space_group": "Immm", "property": "relaxed structure and formation energy", "method": {"name": "r²SCAN", "program": "dft", "known_error": "On alloys and other crystals with few anions or none in our tests, it missed measured formation enthalpies by 0.05 eV per atom and volumes by 1.5% on average. Its competing phases and elements may have used any of our builds. Put on one zero, their energies agreed within 0.13 meV per atom in nine of ten, but about one magnetic run in fifty ended in another state."}, "notes": ["A learned potential took the relaxation's first steps, and DFT finished it. No distortion of lower symmetry was looked for, except any that an order of spins or orbitals brings, so the crystal may be unstable against one.", "The values with spin–orbit coupling rest on a further run, with no atom moved. All the others leave it out.", "The hull is built from a list of measured and predicted phases of these elements, in the same method. Most of those were relaxed by a learned potential and then loosely by DFT, which in a few left the potential's cell as it was.", "In our tests the cohesive energies of 22 transition metals missed by 0.4 eV per atom on average, and a compound carries its elements' errors in proportion.", "The states at the Fermi level are averaged over about 0.1 eV.", "A label such as Al1 counts that element's sites, in the structure's order.", "The formation energy is relative to double hcp La, fcc Pt and fcc Al.", "Our list of phases has no other structure of this formula, so none was compared."], "structure": {"cell": {"a": 4.136, "b": 7.255, "c": 9.962}, "sites": [["La", "2a", 0, 0, 0], ["Pt", "4j", 0.5, 0, 0.2608], ["Al", "2d", 0.5, 0, 0.5], ["Al", "8l", 0, 0.1887, 0.3459]], "relaxed_in": "r²SCAN", "before_relaxation": {"source": "a calculated one, made by putting other elements into a structure from the Materials Project or the Crystallography Open Database and relaxing it with the learned potential PET-OMat", "space_group": "Immm", "cell": {"a": 4.145, "b": 7.286, "c": 10.02}, "sites": [["La", "2a", 0, 0, 0], ["Pt", "4j", 0.5, 0, 0.2605], ["Al", "2d", 0.5, 0, 0.5], ["Al", "8l", 0, 0.19, 0.3481]]}}, "values": {"formation_energy_eV_per_atom": -0.972, "energy_above_hull_meV_per_atom": 12, "cohesive_energy_eV_per_atom": 5.13, "band_gap_eV": 0.0, "states_at_fermi_level_per_eV_per_atom": 0.26, "unenhanced_sommerfeld_coefficient_mJ_per_K2_per_mol_of_atoms": 0.62, "density_g_per_cm3": 7.38, "volume_Å3_per_atom": 18.68, "magnetic_order": "none", "formation_energy_with_spin_orbit_eV_per_atom": -0.966, "band_gap_with_spin_orbit_eV": 0.0, "states_at_fermi_level_with_spin_orbit_per_eV_per_atom": 0.27, "dimensions_of_bonding": 3, "is_polar": false, "nearest_neighbours_Å": {"Pt–Al": 2.38, "La–Pt": 3.32}, "neighbours": {"La": "4 Pt at 3.32 Å and 14 Al (8 at 3.43, 2 at 3.63 and 4 at 3.71 Å)", "Pt": "7 Al (1 at 2.38, 2 at 2.50 and 4 at 2.62 Å) and 2 La at 3.32 Å", "Al1": "2 Pt at 2.38 Å (180° apart), 8 Al at 2.92 Å and 2 La at 3.63 Å", "Al2": "3 Pt (1 at 2.50 and 2 at 2.62 Å), 6 Al at 2.74 to 3.07 Å and 3 La (2 at 3.43 and 1 at 3.71 Å)"}, "lowest_mixture_of_other_formulas": [{"formula": "La4Pt9Al24", "space_group": "P-1", "share_of_atoms": 0.661, "formation_energy_eV_per_atom": -0.968, "structure_is_by_analogy": true}, {"formula": "LaPt2Al4", "space_group": "Pnma", "share_of_atoms": 0.25, "formation_energy_eV_per_atom": -1.05, "structure_is_by_analogy": true}, {"formula": "LaPtAl3", "space_group": "I4mm", "share_of_atoms": 0.089, "formation_energy_eV_per_atom": -0.922, "structure_is_from": "Alexandria"}], "energy_above_that_mixture_meV_per_atom": 12}, "notes_on_the_results": {"notes": ["The relaxed crystal is itself among the listed phases, one built by analogy with a form of LaNi₂Al₅.", "No lower state came from starting with parallel spins."]}, "run_times": {"relaxation_and_ground_state": ["The learned potential PET-MAD, first guess at the structure, which DFT may not use (8 atoms): 14 s on 4 vCPUs (AMD EPYC).", "r²SCAN single point, 5 runs (8 atoms): from 7 s (288 k-points, light settings) to 16 s (576 k-points) on 4 vCPUs (AMD EPYC), summing to 60 s.", "r²SCAN relaxation (8 atoms, 288 k-points, 5 steps): 10 s on 16 vCPUs (AMD EPYC).", "r²SCAN single point with band energies (8 atoms, 288 k-points, bands at 244 k-points): 13 s on 16 vCPUs (AMD EPYC).", "r²SCAN single point with density of states (8 atoms, 135 k-points, 1,080-point k-mesh for the density of states): 23 s on 4 vCPUs (AMD EPYC).", "r²SCAN+SOC single point with density of states (8 atoms, 135 k-points, 1,080-point k-mesh for the density of states): 16 s on 16 vCPUs (AMD EPYC).", "Together these used 17 vCPU-minutes."]}}